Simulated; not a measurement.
{"formula": "TiNiGa", "space_group": "P-62m", "property": "surface energy and work function", "of": {"face": "(1 1 -2 0)", "terminations": ["2 Ni (out of 3 Ni), with Ti at 0.75 Å beneath it as cut", "Ni (out of 3 Ni), with 2 Ga at 0.94 Å beneath it as cut"]}, "method": {"name": "r²SCAN on a slab", "program": "dft", "known_error": "In our r²SCAN tests on four faces of Fe and Ni, work functions were 0.25 to 1.0 eV too low, and Fe's mean surface energy matched measurement; other magnets' are untested."}, "notes": ["The slab was started in the crystal's magnetic order, and no other was tried at the face.", "The surface stress is rough: in our test on one face of a metal, it went from 0.8 to 1.9 N/m with the mesh and the thickness.", "The cut shares one plane's atoms unevenly between the two sides, and a face that ends in a whole plane can have very different values.", "The slab's two sides differ, so its energy and stress are their means, and any pair of numbers is in the order of the terminations.", "The slab is bare and stoichiometric. A learned potential (PET-OMat) chose its cut and starting positions, from which r²SCAN relaxed it, with its middle held. A reconstruction may have been missed, and no other thickness was tried."], "caution": "The crystal's structure or ground state is in some doubt; see the notes after the results.", "values": {"mean_surface_energy_J_per_m2": 2.3, "work_function_eV": [4.61, 4.51], "mean_tensile_surface_stress_averaged_over_directions_N_per_m": 2.4, "outer_atoms_move_out_from_slab_middle_A": [{"Ni": -0.12}, {"Ni": -0.33}]}, "structure": {"cell": {"a": 6.818, "c": 3.04}, "sites": [["Ti", "3f", 0.3897, 0, 0], ["Ni", "1a", 0, 0, 0], ["Ni", "2d", "1/3", "2/3", 0.5], ["Ga", "3g", 0.7242, 0, 0.5]], "relaxed_in": "r²SCAN", "starting_structure": "a measured one from the Crystallography Open Database", "slab": {"atoms": 36, "thickness_A": 13.6, "surface_cell": {"a": 3.04, "b": 11.81, "gamma": 90.0}}}, "ground_state": {"method": "r²SCAN", "program": "dft", "energy_above_hull_meV_per_atom": 0, "magnetic_order": "ferromagnetic", "kind_of_order_is_decided_in_this_method": false}, "notes_on_the_results": {"notes": ["The cut breaks 16.7 Ni–Ga (2.42 to 2.49 Å), 16.7 Ti–Ga (2.74 to 2.81 Å) and 16.7 Ti–Ni (2.60 to 2.66 Å) bonds per nm², for the two new faces together.", "Another cut of this face gives 2.31 J/m², as the mean of its two sides.", "The remaining notes are on the crystal's structure and ground state.", "Learned potentials relaxed some other structures of this formula and put them higher, and DFT didn't calculate them, so one may still be lower.", "The magnetic order is undecided, since the lowest states are too close to rank with confidence. DFT often gives a metal weak moments that the real one lacks, so this one's may not be real."]}, "run_times": {"this_property": ["The learned potential PET-OMat, first guess at the structure, which DFT may not use (9 atoms): 11 s on 4 vCPUs (AMD EPYC).", "The learned potential PET-OMat, screening and relaxations of candidate slabs, 3 runs (at most 96 atoms): from 56 s (1 face) to 2.9 min (10 faces) on 16 vCPUs (AMD EPYC), summing to 5.5 min.", "r²SCAN relaxation in a fixed cell, 5 runs (spin-polarised, cell with vacuum): from 78 s (18 atoms, 72 k-points, 4 steps) to 5.8 min (36 atoms, 48 k-points, 5 steps) on 16 vCPUs (AMD EPYC), summing to 17 min.", "r²SCAN single point, 9 runs (spin-polarised): from 63 s (9 atoms, 1,800 k-points) to 7.1 min (45 atoms, 64 k-points, cell with vacuum) on 16 vCPUs (AMD EPYC), summing to 26 min.", "Together these used 13 vCPU-hours.", "These runs were for 5 cuts of its faces together."]}}